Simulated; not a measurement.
{"property": "XPS core-level shifts at a defect", "host": "wurtzite GaN", "formula": "GaN", "space_group": "P6_3mc", "defect": "B on a site of Ga next to a vacancy of N", "symbol": "B_Ga–v_N(+1)", "charge": 1, "series": ["Core-level shifts of B in wurtzite GaN", "Core-level shifts of the host's atoms around a guest on a site of Ga next to a vacancy of N in wurtzite GaN"], "method": "Every value is calculated by DFT, and not measured, in the plane-wave PAW program VASP 6.6.1. The cell has 156 sites, on a lattice from r²SCAN in our DFT code, with one mean-value k-point, a cutoff of 410 eV, a finer grid for the density than usual and the PAW files B_GW, Ga_d_GW and N. The start is the lowest state of this charge in an earlier search of many sites, shapes and spins, in r²SCAN and HSE06. Its relaxation is in the meta-GGA r²SCAN, as a closed shell. That state's bonds, charges and core levels are used to choose at most three atoms, within 5.5 Å of the defect. On that structure, r²SCAN, the screened hybrid HSE06 and the GGA PBEsol give each one's binding energy as the difference of two total energies (ΔSCF), without and with a whole core hole. Its electron leaves the cell, the valence electrons relax, and the atoms and the other core electrons are held. The hole has no spin, and there is no spin–orbit coupling. Such an energy holds a constant of the PAW file, so only its shift is given, from a reference in the same supercell. Our own code aligns each cell with the perfect one by its far atoms' core levels, and takes out the potential of a charged defect's images, as Kumagai and Oba's point charges (Phys. Rev. B 89, 195205) in the crystal's calculated static permittivity. Bader charges are from critic2, with the smooth valence density summed in the whole density's basins, so they can differ from all-electron ones. The warm-ups start from neutral atoms' density, which in a charged cell draws a harmless warning from VASP's mixer (BRMIX).", "definitions": "A positive shift is to a higher binding energy. It's that between two peaks of one sample, with one Fermi level, in the limit of few defects. A defect that moves the Fermi level also moves all the peaks together, which isn't counted. A charged defect's own potential is counted, with no screening by free carriers or by a nearby defect of the other sign. The initial-state part is from the Kohn–Sham core level in the ground state, and the screening part is the rest, which is negative where the electrons screen the hole better than at the reference. The final state is the one that an SCF with a closed shell reached, and there are no satellites, widths or intensities. Few atoms lie beside a dilute defect, so a shift doesn't show that its peak could be seen. A small v is a vacancy.", "lab_check": "This method missed its lab check, whose mark was a mean miss of 25%. On 36 shifts of a host's atom with one or two known bonds changed, r²SCAN's mean miss was 0.63 eV, or 56% of the measured shifts' mean size (59% in HSE06 and 52% in PBEsol). Of the 34 that were measured at 0.3 eV or more, it gave 33 the right sign and 1 almost no shift, but it gave the smaller shift of Si–H in silicon the wrong sign. All are lines of O, C, Si, Ge or As, so no metal's line was checked, and none was measured at a lone defect in a bulk crystal. They are of the same bond at a surface, at an interface or in a film, where its strain, screening and charge differ. Our shift was too large in 13 of the 14 where our defect was charged (mostly O–H), and too small in 15 of the 22 where it was neutral. On 6 shifts between two forms of a guest, mostly in heavily doped or implanted samples, r²SCAN's mean miss was 2.55 eV (89%), with every sign right. Most of that miss is from two shifts in SiO₂ between forms of opposite charge, which it made about 2.5 times too large.", "known_error": "In our tests in r²SCAN, a cell about twice as large moved 35 shifts at 16 charged defects by a mean 0.02 eV (1.5% of their mean size) and at most 0.08, and 12 shifts at 6 neutral ones by a mean 0.04 eV (6%) and at most 0.15, at a deep defect in silicon. A cutoff of 600 eV with harder PAW files for the light elements moved 20 shifts by a mean 0.01 eV (0.7%). Like atoms' core levels in the perfect cells differ by up to 0.04 eV, and mostly by under 0.01, so a shift of under 0.1 eV means little. Searching 61 defects again, with three times the random moves, found a lower state at 7 of their 183 stable charges (4%).", "notes": ["Any electrons in the empty site are counted in its neighbours' Bader charges, and can be shared out unevenly among like atoms, so only their sum is reliable.", "In our test on one pair of gas molecules, the frozen core of this PAW file for B made the B 1s shift 7% larger than all-electron ΔSCF's in PySCF."], "lines": [{"line": "B 1s", "atom": "B1", "which": "the defect's own B", "neighbours_in_r²SCAN": "3 N at 1.53 Å", "Bader_charge_in_r²SCAN_e": 2.19, "against": "the line of B_Ga(0) in the same crystal", "shift_eV": {"r²SCAN": 0.37, "HSE06": 0.45, "PBEsol": 0.26}, "agreement_between_methods": "The three methods agree on the sign. They span 0.19 eV, or 53% of their mean size.", "parts_in_r²SCAN_eV": {"initial_state": 0.34, "screening": 0.03}, "alignment_and_images_included_in_r²SCAN_eV": 0.29, "reference_sites_in_r²SCAN": [{"neighbours": "4 N at 1.66 to 1.68 Å", "Bader_charge_e": 2.17}]}, {"line": "N 1s", "atom": "N2", "which": "the N whose bonds the defect changes most, or one of several such, which is on or near a site of its own, 1.5 Å from the nearest part of the defect", "neighbours_in_r²SCAN": "1 B at 1.53 Å and 3 Ga at 2.03 to 2.04 Å", "Bader_charge_in_r²SCAN_e": -1.83, "against": "the line of N in the perfect crystal", "shift_eV": {"r²SCAN": 0.9, "HSE06": 0.92, "PBEsol": 0.85}, "agreement_between_methods": "The three methods agree on the sign. They span 0.07 eV, or 8% of their mean size.", "parts_in_r²SCAN_eV": {"initial_state": 0.85, "screening": 0.05}, "alignment_and_images_included_in_r²SCAN_eV": 0.22, "reference_sites_in_r²SCAN": [{"neighbours": "4 Ga at 1.95 Å", "Bader_charge_e": -1.61}]}, {"line": "Ga 2p", "atom": "Ga5", "which": "the Ga whose bonds the defect changes most, or one of several such, which is on or near a site of its own, 1.8 Å from the nearest part of the defect", "neighbours_in_r²SCAN": "3 N at 1.95 to 1.96 Å", "Bader_charge_in_r²SCAN_e": 1.21, "against": "the line of Ga in the perfect crystal", "shift_eV": {"r²SCAN": 0.39, "HSE06": 0.44, "PBEsol": 0.39}, "agreement_between_methods": "The three methods agree on the sign. They span 0.05 eV, or 12% of their mean size.", "parts_in_r²SCAN_eV": {"initial_state": 0.74, "screening": -0.35}, "alignment_and_images_included_in_r²SCAN_eV": 0.22, "reference_sites_in_r²SCAN": [{"neighbours": "4 N at 1.95 Å", "Bader_charge_e": 1.61}]}], "structure_in_r²SCAN": {"shape": "One B lies 0.52 Å from a 4-fold site of Ga, with 3 N at 1.53 Å. A 4-fold site of N is empty, 2.47 Å from the B.", "largest_force_eV_per_Å": 0.02, "triplet_above_the_closed_shell_at_this_structure_and_k_point_eV": 2.8, "nearest_and_most_shifted_atoms": {"columns": "atom, x, y and z (Å from the defect's middle), Bader charge (e), and initial-state shift (eV; B 1s, Ga 2p and N 1s) from its own site in the perfect crystal, or for one of the defect's own atoms from its reference", "rows": ["B1 -0.001 -0.001 -1.235 +2.19 +0.34", "N2 1.318 -0.761 -1.338 -1.83 +0.85", "N3 -1.318 -0.764 -1.340 -1.83 +0.84", "N4 -0.002 1.523 -1.339 -1.83 +0.85", "Ga5 -1.483 -0.859 1.908 +1.21 +0.74", "Ga6 1.489 -0.859 1.908 +1.21 +0.74", "Ga7 0.000 1.726 1.909 +1.22 +0.76", "N8 -0.005 -0.002 -4.024 -1.62 +0.27", "Ga9 1.565 -0.904 -3.361 +1.61 +0.55", "Ga10 -0.006 1.810 -3.361 +1.61 +0.55", "Ga11 -1.575 -0.908 -3.361 +1.61 +0.55", "N12 -3.107 -0.005 1.230 -1.59 +0.45", "N13 3.111 -0.003 1.230 -1.59 +0.46", "N14 -1.557 -2.694 1.231 -1.59 +0.46", "N15 -1.552 2.703 1.229 -1.59 +0.45", "N16 1.566 -2.694 1.234 -1.59 +0.45"]}, "references": {"B_Ga(0)": "One B lies on a 4-fold site of Ga, with 4 N at 1.66 to 1.68 Å."}, "primitive_cell_Å": ["3.1839 0.0000 0.0000", "-1.5920 2.7574 0.0000", "0.0000 0.0000 5.1846"], "supercell_matrix": [[3, -1, 1], [-2, -3, 2], [1, -2, -2]], "nearest_image_Å": 12.6}, "run_times": ["r²SCAN relaxation in VASP, with core levels and a triplet's single point, 2 runs (155 to 156 atoms): 773 to 2,031 s each on 16 vCPUs (AMD EPYC).", "r²SCAN relaxation of the perfect cell in VASP, with core levels (156 atoms): 701 s on 16 vCPUs (AMD EPYC).", "r²SCAN single point in VASP, and its Bader charges in critic2, 3 runs (155 to 156 atoms): 518 to 715 s each on 16 vCPUs (AMD EPYC).", "r²SCAN single points without a core hole and with each, in VASP, from a semilocal warm-up, 4 runs (155 to 156 atoms): 958 to 1,537 s each on 16 vCPUs (AMD EPYC).", "HSE06 single point without a core hole, in VASP, from a semilocal warm-up, 3 runs (155 to 156 atoms): 2,788 to 3,446 s each on 16 vCPUs (AMD EPYC).", "HSE06 single point with a core hole, in VASP, from a semilocal warm-up, 6 runs (155 to 156 atoms): 1,697 to 2,748 s each on 16 vCPUs (AMD EPYC, Intel Xeon).", "PBEsol single points without a core hole and with each, in VASP, from a semilocal warm-up, 4 runs (155 to 156 atoms): 486 to 1,474 s each on 16 vCPUs (AMD EPYC).", "PBEsol single point without a core hole, in VASP, from a semilocal warm-up (156 atoms): 181 s on 16 vCPUs (Intel Xeon)."]}